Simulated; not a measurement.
{"formula": "LaMg3Zn", "space_group": "P2_1/m", "property": "Bader charges", "method": {"name": "r²SCAN, with Bader's analysis of the density", "program": "our DFT code", "known_error": "In our tests on over 100 crystals, our DFT code's and VASP's mean charges of an element differed by 0.01 e in the median, and by about 0.3 e at most, in perchlorates, where our DFT code's match a calculation with all the electrons."}, "notes": ["Sites are numbered by element in the order of the structure's list, and are given only where an element's atoms differ by 0.05 e or more.", "A Bader charge is not an oxidation state: in a salt it's usually smaller, and in an alloy it also counts how the atoms share the space.", "Our own script averages the atoms' charges, and gives any maximum of the density on a bond between two like atoms of a non-metal or metalloid to those atoms.", "Electrons between the atoms, as in an electride, count as an atom's unless the density has a maximum there."], "structure": {"cell": {"a": 5.969, "b": 5.981, "c": 7.494, "beta": 112.8}, "sites": [["La", "2e", 0.209, 0.25, 0.1258], ["Mg", "2e", 0.6628, 0.25, 0.6089], ["Mg", "4f", 0.2135, 0.0057, 0.693], ["Zn", "2e", 0.6256, 0.25, 0.9624]], "relaxed_in": "r²SCAN", "starting_structure": "a calculated one from the Alexandria database"}, "values": {"mean_charges_e": {"La": 1.08, "Mg": 0.47, "Zn": -2.49}, "charges_of_unlike_sites_e": {"Mg1": 0.07, "Mg2": 0.67}, "mean_basin_volumes_Å3": {"La": 28.1, "Mg": 18.8, "Zn": 38.9}}, "ground_state": {"method": "r²SCAN", "program": "our DFT code", "energy_above_hull_meV_per_atom": 72, "magnetic_order": "none"}, "run_times": {"this_property": ["Our DFT code, r²SCAN single point with Bader charges (10 atoms, 350 k-points): 14 s on 16 vCPUs (AMD EPYC)."]}}